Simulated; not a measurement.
{"title": "C in place of Ge, by its depth in Cl-covered Ge(110)", "sort": "surface segregation", "process": "epitaxy on Ge from the vapour, or its doping, pretreatment or contamination", "equation": "C (deep) + Ge (shallow) → C (shallow) + Ge (deep)", "surface": "Cl-covered Ge(110): unreconstructed. Each dangling bond bears Cl. That layer is crowded, so taking an atom from it also relieves strain.", "series": [{"series": "surface segregation, as the crystal changes (dopant: C; face: (110); cover: Cl)", "what_changes": "the crystal", "here": "Ge"}, {"series": "surface segregation, as the face changes (dopant: C; crystal: Ge; cover: Cl)", "what_changes": "the face", "here": "(110)"}, {"series": "surface segregation, as the cover changes (dopant: C; crystal: Ge; face: (110))", "what_changes": "the cover", "here": "Cl"}, {"series": "surface segregation, as the dopant changes (crystal: Ge; face: (110); cover: Cl)", "what_changes": "the dopant", "here": "C"}], "method": {"slab": "The slab has 9 atomic layers, and was built at the bulk's r²SCAN+rVV10 lattice constants. Its lowest layer is held, as is the underside's ending of H. The top's reconstruction and cover were chosen, and weren't tested against others. The dopant was relaxed from the lattice's sites. No other form, such as an interstitial, was searched for. For this record DFT relaxed all but the 24 held atoms of the slab's 132 (Ge₁₀₇CH₁₂Cl₁₂), in a periodic cell of 12.00 by 11.31 Å at 90° (1.36 nm²) that is 32.5 Å high.", "dft": "Plane-wave PAW DFT in our DFT code, with a cutoff of 510 eV (around which the plane waves fade out), a 2×2 mesh of k-points shifted from Γ by 0.5 and 0.5 of a step, Gaussian smearing of 0.02 eV and a dipole correction. Structures were converged on r²SCAN+rVV10's own forces, to 0.03 eV/Å unless a doubt says otherwise, by our optimiser, in which a learned potential only chooses the next point. Each energy is then a single point with a search for lower electronic states, magnetic ones included. The values in HSE06-D3(BJ), rev-vdW-DF2, RPBE and ωB97M-V are such single points on r²SCAN+rVV10's structures, and not those methods' own minima or saddles. RPBE has no dispersion term, so can put a state that dispersion binds, as it does a large adsorbed molecule, far too high. The values on a finer k-mesh are single points on the same structures.", "search": "Each slab was relaxed by DFT from the built lattice, with no search for rebuilt forms, so a lower form may exist."}, "known_errors": ["This sort of step missed our check against measurements. Against 6 measured segregation enthalpies on Si(001) and Ge(001), r²SCAN+rVV10 was off by 0.29 eV on average (53% of their mean size), and too low in 4. On the same structures the error was 0.30 eV (53%) in HSE06-D3(BJ), 0.26 eV (47%) in rev-vdW-DF2, 0.28 eV (51%) in RPBE. Of 9 differences over 0.3 eV between those cases, r²SCAN+rVV10 had the right sign in 8, and was off by 0.39 eV (72%) on average. The references are all one laboratory's, from growth that may not have reached equilibrium, and no compound was checked.", "On our structures, mostly of non-metals, VASP's single points repeated 133 of r²SCAN+rVV10's barriers to 0.008 eV on average (1% of their mean size), and 159 reaction energies to 0.012 eV (1%). A finer k-mesh moved such values by under 0.01 eV on average (under 1%), and by 0.17 eV at most.", "Segregation energies can depend more on the k-mesh than that average, where the dopant gives a carrier. A dopant can also give its carrier to the surface's own states, and its energy then needn't have levelled off by the deep reference's layer.", "Energies are electronic ones, extrapolated to no smearing, with no zero-point, thermal or entropy terms and no spin–orbit coupling. They hold for this slab and coverage, and the slab's size wasn't varied for this case."], "values": [{"quantity": "segregation energy to the top atomic layer", "definition": "The neutral slab's energy with the C atom there, less that with it in the sixth atomic layer, so it's negative where the shallower site is favoured. There is one C atom to 136 Å² of the face, so neither state is the dilute bulk's. In a covered site the C atom starts bonded to that site's Cl.", "eV": {"r²SCAN+rVV10": -0.63, "HSE06-D3(BJ)": -0.75, "rev-vdW-DF2": -0.54, "RPBE": -0.63, "ωB97M-V": -0.71, "r²SCAN+rVV10 on a finer k-mesh": -0.64}, "agreement": "The slab's 4 methods with dispersion agree on the sign, and span 0.21 eV, or 33% of r²SCAN+rVV10's value. RPBE, without dispersion, has the same sign as r²SCAN+rVV10."}, {"quantity": "segregation energy to the second atomic layer", "definition": "As for the value before, at this site.", "eV": {"r²SCAN+rVV10": -0.68, "HSE06-D3(BJ)": -0.74, "rev-vdW-DF2": -0.6, "RPBE": -0.61, "ωB97M-V": -0.76, "r²SCAN+rVV10 on a finer k-mesh": -0.69}, "agreement": "The slab's 4 methods with dispersion agree on the sign, and span 0.16 eV, or 24% of r²SCAN+rVV10's value. RPBE, without dispersion, has the same sign as r²SCAN+rVV10."}, {"quantity": "segregation energy to the third atomic layer", "definition": "As for the value before, at this site.", "eV": {"r²SCAN+rVV10": -0.22, "HSE06-D3(BJ)": -0.25, "rev-vdW-DF2": -0.21, "RPBE": -0.2, "ωB97M-V": -0.24, "r²SCAN+rVV10 on a finer k-mesh": -0.23}, "agreement": "The slab's 4 methods with dispersion agree on the sign, and span 0.04 eV, or 18% of r²SCAN+rVV10's value. RPBE, without dispersion, has the same sign as r²SCAN+rVV10."}, {"quantity": "segregation energy to the fourth atomic layer", "definition": "As for the value before, at this site.", "eV": {"r²SCAN+rVV10": -0.1, "HSE06-D3(BJ)": -0.1, "rev-vdW-DF2": -0.1, "RPBE": -0.09, "ωB97M-V": -0.1, "r²SCAN+rVV10 on a finer k-mesh": -0.1}, "agreement": "The slab's 4 methods with dispersion agree on the sign, and span 0.00 eV. RPBE, without dispersion, has the same sign as r²SCAN+rVV10."}], "states": {"about": "All of these are r²SCAN+rVV10's, unless a key names another method. An atom's number is its place in the cell, and a bonded neighbour is any atom within about 1.3 times the sum of the covalent radii, which at a saddle can be a mere contact. Bader's charges are left out where their basins were doubtful, and on a slab with covalent bonds between like atoms, where their signs can mislead. Löwdin's are on another scale, and are too positive by the electrons that their orbitals miss, as their mean shows. A slab's gap and edges are those of the whole thin slab at its k-points, surface states and underside included, so they aren't the material's own. Those points omit Γ, so they can overstate even the slab's gap, and serve only to compare states. The dipole is the whole cell's, and is positive where its positive end is on top.", "each": [{"state": "C in the top atomic layer", "formula": "Ge₁₀₇CH₁₂Cl₁₂", "forms_relaxed_by_dft": 1, "bonded_neighbours_Å": {"C8": "Cl131 1.79, Ge20 2.02, Ge4 2.05, Ge5 2.05"}, "loewdin_charges_e": {"C8": -0.51, "mean of all atoms": 0.03}, "gap_eV": {"r²SCAN+rVV10": 1.37, "HSE06-D3(BJ)": 1.74}, "band_edges_from_the_vacuum_eV": {"r²SCAN+rVV10": {"highest_filled": -6.43, "lowest_empty": -5.07}, "HSE06-D3(BJ)": {"highest_filled": -6.67, "lowest_empty": -4.93}}, "dipole_e_Å": -1.35, "positions_Å": "Ge4 2.29 4.55 23.03; Ge5 5.71 4.55 23.02; C8 4.00 5.66 22.82; Ge20 4.00 6.89 21.22; Cl131 4.00 6.81 24.20"}, {"state": "C in the second atomic layer", "formula": "Ge₁₀₇CH₁₂Cl₁₂", "forms_relaxed_by_dft": 1, "bonded_neighbours_Å": {"C20": "Ge8 2.01, Ge32 2.05, Ge23 2.09, Ge22 2.09"}, "loewdin_charges_e": {"C20": -0.66, "mean of all atoms": 0.03}, "gap_eV": {"r²SCAN+rVV10": 1.32, "HSE06-D3(BJ)": 1.69}, "band_edges_from_the_vacuum_eV": {"r²SCAN+rVV10": {"highest_filled": -6.49, "lowest_empty": -5.17}, "HSE06-D3(BJ)": {"highest_filled": -6.72, "lowest_empty": -5.03}}, "dipole_e_Å": -1.39, "positions_Å": "Ge8 4.00 5.84 22.60; C20 4.00 7.08 21.03; Ge22 2.28 8.26 21.19; Ge23 5.72 8.26 21.19; Ge32 4.00 5.86 19.37"}, {"state": "C in the third atomic layer", "formula": "Ge₁₀₇CH₁₂Cl₁₂", "forms_relaxed_by_dft": 1, "bonded_neighbours_Å": {"C32": "Ge20 2.05, Ge44 2.07, Ge28 2.11, Ge29 2.11"}, "loewdin_charges_e": {"C32": -0.63, "mean of all atoms": 0.03}, "gap_eV": {"r²SCAN+rVV10": 1.29, "HSE06-D3(BJ)": 1.66}, "band_edges_from_the_vacuum_eV": {"r²SCAN+rVV10": {"highest_filled": -6.5, "lowest_empty": -5.21}, "HSE06-D3(BJ)": {"highest_filled": -6.73, "lowest_empty": -5.07}}, "dipole_e_Å": -1.38, "positions_Å": "Ge20 4.00 6.88 20.75; Ge28 2.27 4.46 19.20; Ge29 5.73 4.46 19.20; C32 4.00 5.67 19.11; Ge44 4.00 6.87 17.42"}, {"state": "C in the fourth atomic layer", "formula": "Ge₁₀₇CH₁₂Cl₁₂", "forms_relaxed_by_dft": 1, "bonded_neighbours_Å": {"C44": "Ge32 2.07, Ge56 2.08, Ge47 2.11, Ge46 2.11"}, "loewdin_charges_e": {"C44": -0.62, "mean of all atoms": 0.03}, "gap_eV": {"r²SCAN+rVV10": 1.26, "HSE06-D3(BJ)": 1.63}, "band_edges_from_the_vacuum_eV": {"r²SCAN+rVV10": {"highest_filled": -6.51, "lowest_empty": -5.25}, "HSE06-D3(BJ)": {"highest_filled": -6.74, "lowest_empty": -5.11}}, "dipole_e_Å": -1.39, "positions_Å": "Ge32 4.00 5.85 18.82; C44 4.00 7.06 17.15; Ge46 2.27 8.27 17.20; Ge47 5.73 8.27 17.20; Ge56 4.00 5.86 15.45"}, {"state": "C in the sixth atomic layer", "formula": "Ge₁₀₇CH₁₂Cl₁₂", "forms_relaxed_by_dft": 1, "bonded_neighbours_Å": {"C68": "Ge56 2.09, Ge80 2.09, Ge70 2.11, Ge71 2.11"}, "loewdin_charges_e": {"C68": -0.62, "mean of all atoms": 0.03}, "gap_eV": {"r²SCAN+rVV10": 1.24, "HSE06-D3(BJ)": 1.61}, "band_edges_from_the_vacuum_eV": {"r²SCAN+rVV10": {"highest_filled": -6.51, "lowest_empty": -5.27}, "HSE06-D3(BJ)": {"highest_filled": -6.73, "lowest_empty": -5.12}}, "dipole_e_Å": -1.39, "positions_Å": "Ge56 4.00 5.85 14.86; C68 4.00 7.06 13.16; Ge70 2.27 8.27 13.19; Ge71 5.73 8.27 13.19; Ge80 4.00 5.84 11.45"}]}, "run_times": ["r²SCAN+rVV10 relaxation in our DFT code, with the learned potential PET-MAD choosing the steps, 5 runs (132 atoms): 312 to 684 s each on 16 vCPUs (AMD EPYC, Intel Xeon).", "r²SCAN+rVV10 single point in our DFT code, with a search for lower electronic states, 5 runs (132 atoms): 414 to 576 s each on 16 vCPUs (AMD EPYC, Intel Xeon, Intel Xeon 6975P-C, Intel Xeon Platinum 8488C).", "rev-vdW-DF2 single point in our DFT code, with a search for lower electronic states, 5 runs (132 atoms): 211 to 573 s each on 16 vCPUs (AMD EPYC, Intel Xeon).", "RPBE single point in our DFT code, with a search for lower electronic states, 5 runs (132 atoms): 199 to 385 s each on 16 vCPUs (AMD EPYC, Intel Xeon).", "HSE06-D3(BJ) single point in our DFT code, with a search for lower electronic states, 4 runs (132 atoms): 39 to 41 s each on one H100.", "ωB97M-V single point in our DFT code, with a search for lower electronic states, 3 runs (132 atoms): 113 to 115 s each on one H100.", "r²SCAN+rVV10 single point in our DFT code, with a search for lower electronic states, 5 runs (132 atoms): 301 to 779 s each on 60 vCPUs (AMD EPYC).", "ωB97M-V single point in our DFT code, with a search for lower electronic states, 2 runs (132 atoms): 5,908 to 8,360 s each on 32 vCPUs (Intel Xeon).", "HSE06-D3(BJ) single point in our DFT code, with a search for lower electronic states (132 atoms): 1,148 s on 32 vCPUs (Intel Xeon)."]}